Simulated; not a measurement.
{"formula": "LaRhO3", "space_group": "Pnma", "property": "relaxed structure and ground state", "method": {"name": "MS2", "program": "VASP 6.6.1", "in_general": "The crystal is relaxed with density functional theory in VASP, a plane-wave PAW code, using MS2, a meta-GGA functional, with spin. DFT starts from a learned potential's guess (PET-MAD or PET-OMat) where that lies near the starting structure, and from the starting structure too where the guess goes far. A few collinear magnetic orders are tried wherever a moment survives, and the relaxation keeps the starting symmetry unless such an order lowers it. All this is at 0 K, for perfectly ordered crystals, without zero-point energy, spin–orbit coupling, a Hubbard U or long-range dispersion forces. VASP gives the energies, forces and stresses, and our own optimiser moves the atoms and the cell, with the stress corrected for the finite cutoff. In our tests, runs on one structure settled in states up to 0.17 eV per atom apart, and volumes were up to 8% too small."}, "values": {"volume_Å3_per_atom": 12.41, "density_g_per_cm3": 7.75, "formation_energy_eV_per_atom": -2.33, "band_gap_eV": 1.22, "least_direct_gap_eV": 1.22, "magnetic_order": "none"}, "structure": {"cell": {"a": 5.732, "b": 7.884, "c": 5.494}, "sites": [["La", "4c", 0.0617, 0.25, 0.4835], ["Rh", "4a", 0, 0, 0], ["O", "4c", 0.4748, 0.25, 0.5985], ["O", "8d", 0.2004, 0.5507, 0.6953]], "relaxed_in": "MS2", "starting_structure": "a measured one from the Crystallography Open Database", "before_relaxation": {"space_group": "Pnma", "cell": {"a": 5.7, "b": 7.897, "c": 5.524}, "sites": [["La", "4c", 0.057, 0.25, 0.486], ["Rh", "4a", 0, 0, 0], ["O", "4c", 0.4796, 0.25, 0.5918], ["O", "8d", 0.2022, 0.5475, 0.697]]}}, "measured": ["Measured at 294 K: a = 5.700 Å, b = 7.897 Å and c = 5.524 Å (Macquart et al., Crystal Growth & Design, 2006; COD 4511446). The relaxed volume is 0.1% smaller. In the measured cell, the relaxed fractional coordinates put every atom within 0.05 Å of its measured place."], "notes_on_the_results": {"notes": ["Relaxed LaRhO₃: space group Pnma, 20 atoms in the primitive cell, 12.41 Å³ per atom, 7.75 g/cm³", "Neighbours: La has 8 O at 2.35 to 2.76 Å [1 more O at 3.24 Å]. Rh has 6 O (2 at 2.05, 2 at 2.06 and 2 at 2.07 Å) [RhO₆ octahedron]. O1 has 2 Rh at 2.05 Å (148° apart) and 2 La at 2.35 and 2.45 Å. O2 has 2 Rh at 2.06 and 2.07 Å (148° apart) and 3 La (1 at 2.39, 1 at 2.61 and 1 at 2.76 Å). The shortest La–Rh distance is 3.19 Å, La–La 3.85 Å and Rh–Rh 3.94 Å.", "Formation energy: −2.330 eV per atom, from double hcp La (space group P6_3/mmc), fcc Rh (space group Fm-3m) and O₂ molecules.", "Magnetism: no moments survive from a start with parallel spins.", "Band gap (MS2): 1.22 eV, direct, at Γ."]}, "run_times": {"this_calculation": ["VASP, MS2 single point (20 atoms, 24 k-points, spin-polarised, light settings): 19 min on 4 vCPUs (AMD EPYC).", "VASP, MS2 single point (20 atoms, 90 k-points): 21 min on 16 vCPUs (AMD EPYC).", "The learned potential PET-OMat, finite-difference Hessian to precondition DFT's relaxation (20 atoms): 10 s on 4 vCPUs (AMD EPYC).", "VASP, MS2 relaxation (20 atoms, 24 k-points, 4 steps): 9.1 min on 16 vCPUs (AMD EPYC).", "VASP, MS2 single point with band energies (20 atoms, 36 k-points, bands at 91 k-points): 14 min on 16 vCPUs (AMD EPYC).", "Together these used 13 vCPU-hours."]}}